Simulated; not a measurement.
{"formula": "Mg6ZrO8", "space_group": "Fm-3m", "property": "band gap under pressure", "method": {"name": "r²SCAN, from cells of slightly less and more volume with the shape and atoms relaxed, at 0 K", "program": "dft", "known_error": "In our tests of r²SCAN on nine mostly stiff crystals without moments, the gap's dE/d ln V was on average 1.0 eV from the measured one and its dE/dP 7 meV per GPa, though a soft crystal's error per GPa can be many times that."}, "notes": ["The remaining notes are on the crystal's structure and ground state.", "The gap in r²SCAN is typically 20 to 30% too narrow, by our tests."], "values": {"gap_slope_with_pressure_meV_per_GPa": 62.5, "gap_slope_with_log_volume_eV": -8.53, "least_direct_gap_slope_with_log_volume_eV": -8.67, "hydrostatic_bulk_modulus_GPa": 137}, "structure": {"cell": {"a": 8.577}, "sites": [["Mg", "24d", 0, 0.25, 0.25], ["Zr", "4a", 0, 0, 0], ["O", "8c", 0.25, 0.25, 0.25], ["O", "24e", 0.2404, 0, 0]], "relaxed_in": "r²SCAN", "starting_structure": "a guess, made by putting other elements into a structure that a learned potential had relaxed, and scaling its cell"}, "ground_state": {"method": "r²SCAN", "program": "dft", "energy_above_hull_meV_per_atom": 139, "band_gap_eV": 5.31, "magnetic_order": "none"}, "notes_on_the_results": {"notes": ["With 2% less and more volume (steps of 0.02 in ln V), and the shape and atoms relaxed, the pressure changes by +2.84 and −2.62 GPa, which is a bulk modulus of 137 GPa.", "The r²SCAN gap changes by +172 meV when squeezed and by −169 meV when stretched, so dE/d ln V is −8.53 eV and dE/dP is 62.5 meV per GPa.", "The least direct gap changes by +175 meV when squeezed and by −172 meV when stretched, so its dE/d ln V is −8.67 eV and its dE/dP is 63.5 meV per GPa."]}, "run_times": {"this_property": ["r²SCAN relaxation in a fixed cell, 3 runs (15 atoms, 6×6×6 k-mesh): from 9 s (1 step) to 16 s (3 steps) on 4 vCPUs (AMD EPYC), summing to 35 s.", "r²SCAN single point with band energies, 3 runs (15 atoms, 4×4×4 k-mesh, bands at 24 k-points): 6 to 9 s each on 4 vCPUs (AMD EPYC), summing to 24 s.", "Together these used 3.9 vCPU-minutes."]}}